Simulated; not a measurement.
{"formula": "GaS", "space_group": "P6_3/mmc", "property": "core-level binding energy in X-ray photoemission", "of": {"line": "Ga 2p3/2"}, "method": {"name": "HSE06 without the valence electrons' spin–orbit coupling, with a core electron taken out of one atom in a supercell of 72 atoms, and the valence electrons relaxed (ΔSCF)", "program": "dft", "known_error": "In our tests without moments, this calculation in HSE06 put 15 measured lines of elements past Ti too low by 0.4 to 2.8 eV, so only differences between one element's crystals should be set against measurements."}, "notes": ["The hole leaves the supercell charged. The DFT code adds 0.27 eV for its periodic images, with the electrons' permittivity of 4.8 to 6.4 that it gives in r²SCAN.", "Counted from the valence band's top, an energy tells as much of that top as of the atom's charge, and a spectrum that is counted from the Fermi level would lie higher.", "The energies are the calculation's own, with no measured line to set their scale. In the supercell, the DFT code's search for a lower state of the electrons was off. Satellites, vibrations and surfaces are left out.", "The remaining notes are on the crystal's structure and ground state.", "The gap in r²SCAN+rVV10 is typically 20 to 30% too narrow, by our tests."], "structure": {"cell": {"a": 3.579, "c": 15.565}, "sites": [["Ga", "4f", "1/3", "2/3", 0.1717], ["S", "4f", "1/3", "2/3", 0.6029]], "relaxed_in": "r²SCAN+rVV10", "starting_structure": "a measured one from the Crystallography Open Database"}, "values": {"binding_energy_from_the_valence_band_top_eV": 1114.04, "counted_from": "the valence band's top"}, "ground_state": {"method": "r²SCAN+rVV10", "program": "dft", "energy_above_hull_meV_per_atom": 0, "magnetic_order": "none"}, "notes_on_the_results": {"notes": ["The same calculation in plain r²SCAN gives 1119.76 eV. Part of that difference is the core's own, and alike in all of the element's crystals."]}, "run_times": {"this_property": ["HSE06 single point (8 atoms, 72 k-points): 29 s on 16 vCPUs (Intel Xeon).", "r²SCAN DFPT permittivity and Born charges with their ground state (8 atoms, 128 k-points, 128-point k-mesh for the field's response in a reduced basis): 52 s on 16 vCPUs (Intel Xeon).", "pydefect, image-charge correction: 1 s on 4 vCPUs (AMD EPYC).", "HSE06 ΔSCF core-level binding energy from a ground state and a spin-polarised core-hole run (72 atoms, 2×2×2 k-mesh): 29 min on 32 vCPUs (Intel Xeon).", "r²SCAN+rVV10 single point (8 atoms, 72 k-points): 8 s on 4 vCPUs (Intel Xeon).", "r²SCAN single point (8 atoms, 72 k-points): 3 s on 4 vCPUs (Intel Xeon).", "r²SCAN ΔSCF core-level binding energy from a ground state and a spin-polarised core-hole run (72 atoms, 2×2×2 k-mesh): 2.2 min on 16 vCPUs (Intel Xeon).", "Together these used 17 vCPU-hours."]}}